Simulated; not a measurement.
{"formula": "KAg5Cl8", "space_group": "P-1", "property": "refractive index and optical absorption", "method": {"name": "r²SCAN+rVV10 by independent particles, moved to HSE06's gap, without excitons, local fields, phonons or spin–orbit coupling", "program": "dft", "known_error": "We have no test on magnets, and in our tests on 54 other crystals with direct gaps over 1.2 eV, it missed the refractive index measured below the gap by 3% on average."}, "notes": ["The onsets share the error of HSE06's gap. We have no test on such magnets, and in our tests on 44 magnetic insulators of 3d metals HSE06 missed the measured gap by 0.7 eV on average.", "Coordinates of k are in the reciprocal axes of the conventional cell.", "The remaining notes are on the crystal's structure and ground state.", "r²SCAN+rVV10 can choose the wrong magnetic order, or give one to a crystal that really has none."], "caution": "Some of these results are doubtful; see the notes after them.", "values": {"refractive_index_at_long_wavelengths": 3.98, "electronic_permittivity": 17.1, "refractive_index_at_589_nm": 1.21, "refractive_index_at_589_nm_by_polarisation": {"at 41° from b": 0.5, "at 16° from c": 1.34, "at 33° from a": 1.84}, "birefringence_at_long_wavelengths": 2.568, "birefringence_at_589_nm": 1.345, "abbe_number": null, "onset_of_direct_absorption_at_1_per_μm_eV": 0.61, "onset_above_band_gap_eV": 0.05, "onset_of_direct_absorption_at_10_per_μm_eV": 0.63, "direct_absorption_at_589_nm_per_μm": 14, "efficiency_of_an_ideal_solar_cell_0.5_μm_thick_by_direct_absorption_percent": 16.6}, "structure": {"cell": {"a": 4.023, "b": 8.788, "c": 9.761, "alpha": 74.48, "beta": 79.47, "gamma": 86.78}, "sites": [["K", "1a", 0, 0, 0], ["Ag", "1e", 0.5, 0.5, 0], ["Ag", "2i", 0.0841, 0.4401, 0.6924], ["Ag", "2i", 0.2123, 0.8344, 0.5909], ["Cl", "2i", 0.1176, 0.6716, 0.8459], ["Cl", "2i", 0.2712, -0.008, 0.33], ["Cl", "2i", 0.3015, 0.3484, 0.4625], ["Cl", "2i", 0.472, 0.7119, 0.1424]], "relaxed_in": "r²SCAN+rVV10", "starting_structure": "a calculated one from the Alexandria database"}, "ground_state": {"method": "r²SCAN+rVV10", "program": "dft", "energy_above_hull_meV_per_atom": 39, "magnetic_order": "antiferromagnetic"}, "notes_on_the_results": {"notes": ["Every transition is moved up by 0.43 eV, which makes the least direct gap 0.61 eV, as in HSE06. The band gap in HSE06 is 0.56 eV, and without phonons nothing is absorbed between the two.", "The transition across r²SCAN+rVV10's least direct gap, at a point near k = (0.08, 0.38, −0.14), is weak: its Kane energy 2|p|²/m is 0.10 eV, as a mean over polarisations. No transition at that point up to 3.0 eV higher has a mean Kane energy of 1 eV. But absorption is strong just above that gap, so the transition across the least direct gap doesn't describe the edge.", "Up to 8 eV, the mean ε₂, smoothed by 0.1 eV, has peaks of 37 at 0.7 eV and 1.6 at 2.4 eV.", "Light of 589 nm lies above the direct gap, so the index there is the real part of a complex one, which we haven't tested and which can change fast with the wavelength. The mean index rises by 0.2798 from 656 to 486 nm, for an Abbe number of 0.8, which doesn't count, since the crystal absorbs at or near those wavelengths.", "The mean indices, the absorption, its onsets and the efficiency are from n and k averaged over the three principal polarisations, whose permittivities are the eigenvalues of the complex tensor. The electronic permittivity is the mean of those eigenvalues in the static limit, and so needn't be the mean index squared. At 589 nm the three polarisations have indices of 0.48, 1.33 and 1.83, and coefficients 4πk/λ of 21, 19 and 2.7 per μm. The principal polarisations aren't all linear here, so their indices differ from those of linear ones, which give the birefringence. Where the polarisations differ much, a real film or powder can be far from their mean, depending on its grains' size and orientation. Strong transitions at lower photon energies push at least one polarisation's ε₁ near or below zero there. Local fields and those transitions' lifetimes would move and weaken that resonance, so the values at this wavelength are only rough.", "Sunlight (AM1.5G) offers 64.5 mA/cm² above the band gap of 0.56 eV, of which a film 500 nm thick on a mirror, with no reflection at its front, absorbs 61.9 by direct transitions. With only the radiative loss of a perfect absorber with that gap, a film's efficiency would be 16.6%. That is as uncertain as the absorption near the edge.", "The shift exceeds the gap that it corrects, so the strength of the absorption near the edge is uncertain. Where that absorption is strong, the index is uncertain too, even at long wavelengths. In a magnet one shift for all transitions is crude, and those within an ion's own shell, which colour many such crystals, are missing.", "The remaining notes are on the crystal's structure and ground state.", "In r²SCAN+rVV10, a gap as narrow as this crystal's is often half the real one, or less."]}, "run_times": {"this_property": ["HSE06 single point with band energies, 4 runs (14 atoms, 30 k-points, spin-polarised): from 63 s (bands at 7 k-points) to 2.8 min (bands at 13 k-points) on 16 vCPUs, summing to 6.4 min.", "PBEsol+U single point (14 atoms, 12 k-points, spin-polarised): 11 s on 4 vCPUs (AMD EPYC).", "HSE06 single point (14 atoms, 30 k-points, spin-polarised): 39 s on 16 vCPUs (AMD EPYC).", "r²SCAN+rVV10 single point with independent-particle optics (14 atoms, 144 k-points, 141 bands, k·p interpolation between the k-points, spin-polarised): 2.9 min on 16 vCPUs (Intel Xeon).", "r²SCAN+rVV10 single point with independent-particle optics (14 atoms, 144 k-points, 1 k-point for the optics, 18 empty bands, spin-polarised): 3.6 min on 16 vCPUs (Intel Xeon).", "Together these used 3.6 vCPU-hours."]}}